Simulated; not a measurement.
{"formula": "TlPdTeO6", "space_group": "P-31c", "property": "electric field gradients and quadrupole couplings", "method": {"name": "r²SCAN", "program": "dft", "known_error": "In our tests on 74 crystals, 83 quadrupole couplings of various elements lay typically 10% from the measured ones, and within 25% four times in five, though small ones can be far off."}, "notes": ["The gradients are for atoms at rest. Vzz is the tensor's principal value of largest size. A coupling is the size of eQVzz/h, for the isotope's tabulated quadrupole moment Q (Stone, IAEA, INDC(NDS)-0833, 2021).", "Spin–orbit coupling is left out, which can move the gradients at and beside Tl and Te. In our tests it moved some heavy elements' by next to nothing, and Bi's in Bi₂Se₃ by over half.", "We haven't compared a gradient at Tl with measurement, so the known error doesn't cover it."], "caution": "Some of these results are doubtful; see the notes after them.", "structure": {"cell": {"a": 5.243, "c": 9.914}, "sites": [["Tl", "2b", 0, 0, 0], ["Pd", "2c", "1/3", "2/3", 0.25], ["Te", "2d", "2/3", "1/3", 0.25], ["O", "12i", 0.0103, 0.3712, 0.6408]], "relaxed_in": "r²SCAN", "starting_structure": "a calculated one from the Alexandria database"}, "values": {"sites": {"Tl": {"Vzz_1e21_V_per_m2": -5.87, "asymmetry": 0.0}, "Pd": {"Vzz_1e21_V_per_m2": null}, "Te": {"Vzz_1e21_V_per_m2": 3.37, "asymmetry": 0.0}, "O": {"Vzz_1e21_V_per_m2": -14.3, "asymmetry": 0.18, "Vzz_axis": "at 84° to its shortest bond (to Te)", "isotope": "17O", "quadrupole_coupling_size_MHz": 8.84, "highest_NQR_line_MHz": 2.63}}}, "ground_state": {"method": "r²SCAN", "program": "dft", "energy_above_hull_meV_per_atom": 36, "magnetic_order": "none"}, "notes_on_the_results": {"notes": ["In 10²¹ V/m², Vzz comes out as −3.44 (asymmetry 0.00) at Pd. That isn't given as a value, since it's what is left of large parts that cancel, on which our codes have disagreed.", "By Löwdin's projections, O's p orbital along the axis of Vzz holds 1.88 electrons, and the two across it 1.53 each on average. These counts move charge from anions to cations, so they compare only between sites with like neighbours, and to about 0.03 electron. In our tests such counts followed large changes of a gradient, but not always those of about 10%.", "At Tl and Te, a coarser mesh of k-points may change the gradient by up to a quarter, or by 0.04 × 10²¹ V/m² where it is small."]}, "run_times": {"this_property": ["r²SCAN single point with electric field gradients, 2 runs (18 atoms): 10 s (500 k-points) and 24 s (1,008 k-points) on 16 vCPUs (Intel Xeon).", "r²SCAN single point (18 atoms, 500 k-points): 9 s on 16 vCPUs (AMD EPYC).", "Together these used 11 vCPU-minutes."]}}